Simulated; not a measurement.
{"formula": "SrY2CrN4", "space_group": "Cmcm", "property": "band gap", "method": {"name": "HSE06, without phonons or spin–orbit coupling", "program": "dft", "known_error": "In our tests on 44 magnetic insulators of 3d metals, HSE06 missed the measured gap, mostly an edge of absorption, by 0.7 eV on average, and was usually too wide."}, "notes": ["Whether the gap is direct is judged in the zone of the magnetic cell, which is twice as large as the crystal's primitive cell and folds its bands.", "HSE06 can open a false gap in a magnetic chalcogenide, pnictide or intermetallic compound of V, Cr, Fe, Co or Ni that is really a metal, or make a real gap far too wide: in one of our tests three times the measured one.", "The remaining notes are on the crystal's structure and ground state.", "r²SCAN can give a metal moments that are too large, or that the real one lacks, and can choose the wrong order."], "caution": "The crystal's structure or ground state is in some doubt; see the notes after the results.", "values": {"band_gap_eV": 1.04, "gap_type": "indirect, but nearly direct", "least_direct_gap_eV": 1.05}, "structure": {"cell": {"a": 3.423, "b": 11.831, "c": 11.672}, "sites": [["Sr", "4c", 0, 0.0956, 0.25], ["Y", "8f", 0, 0.3698, 0.0407], ["Cr", "4c", 0, 0.8271, 0.25], ["N", "4a", 0, 0, 0], ["N", "4c", 0, 0.4061, 0.25], ["N", "8f", 0, 0.2592, 0.6235]], "relaxed_in": "r²SCAN", "starting_structure": "a calculated one from the Alexandria database"}, "ground_state": {"method": "r²SCAN", "program": "dft", "energy_above_hull_meV_per_atom": 102, "band_gap_eV": 0.0, "magnetic_order": "antiferromagnetic", "kind_of_order_is_decided_in_this_method": false}, "notes_on_the_results": {"notes": ["The structure was relaxed as a metal's, since r²SCAN leaves it no gap.", "The remaining notes are on the crystal's structure and ground state.", "The magnetic order is undecided, since the lowest states are too close to rank with confidence.", "The ground state's bands, in r²SCAN, touch or overlap only slightly, and that functional can close a real gap."]}, "run_times": {"this_property": ["HSE06 single point with band energies (32 atoms, 32 k-points, bands at 3 k-points, spin-polarised): 85 s on 32 vCPUs (AMD EPYC)."]}}